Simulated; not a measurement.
{"reaction": "BMe2(NiPr2) → BMe2(NHiPr) + propene", "what": "Loss of an alkene from NiPr2 in (diisopropylamino)dimethylborane, in the gas", "ligands": {"Me": "methyl", "NiPr2": "diisopropylamido", "NHiPr": "isopropylamido"}, "about": "Each species is calculated as one uncharged molecule in vacuum, in its lowest form found, whatever its form in a real solid, liquid or vapour. Molecules are chosen to fill series, and some have never been made.", "series": ["Loss of an alkene from NiPr2 in MMe2(NiPr2), in the gas", "Loss of an alkene from X in BMe2X, in the gas", "Loss of an alkene from NiPr2 in B(NiPr2)Z2, in the gas"], "method": {"program": "The DFT code, in Gaussian basis sets, with all electrons and scalar relativity (X2C).", "structures": "Shapes, conformers and spins were searched with the learned potential OrbMol-v2. The lowest few of each spin were then relaxed in PBE0-D3(BJ), which also gave the harmonic vibrations. That used x2c-TZVPPall on C and H, and the energies' basis on other atoms.", "energies": "Single points on those structures, each with a search for lower electronic states, in x2c-TZVPPall (quadruple zeta from K on) with added diffuse functions, and with no counterpoise correction. Open shells are unrestricted, and so is a singlet where that lowers it. Each species has the spin that is lowest in ωB97M-V, which is the main method. ωB97M(2) is a double hybrid.", "CCSD(T)": "On restricted Hartree–Fock orbitals, in x2c-TZVPPall, plus MP2's change on going to x2c-QZVPPall with added diffuse functions. Hf to Hg instead have cc-pwCVTZ-PP and cc-pwCVQZ-PP, with core potentials. The valence is correlated, with any shells just under it, and the rest is frozen. It isn't extrapolated to a complete basis.", "thermal_terms": "An ideal gas at 1 bar, of rigid rotors with PBE0-D3(BJ)'s unscaled harmonic vibrations. The entropy of modes under about 100 cm⁻¹ is damped by Grimme's formula. Only one conformer counts, so entropies and free energies of floppy molecules are rough. All the methods share these terms, and the spin–orbit shift.", "charges_and_bond_orders": "Intrinsic charges and spin populations come from the DFT code's own form of intrinsic atomic orbitals, and bond orders are Wiberg–Mayer indices in similar orbitals.", "spin_orbit_coupling": "Only degenerate radicals' first-order lowering is counted, from their PBE0 orbitals, or for a free atom from the DFT code's built-in PBE atom."}, "check_against_measurements": "This kind of step is unchecked, as the check had no such case. On 16 measured enthalpies of reductive elimination (of H2, CH4, SiH4 or a halogen, mostly from groups 13 and 14), ωB97M-V is off by a mean of 11 kJ/mol (3.7%), and passes the marks that were set beforehand.", "check_of_the_search": "Of 139 random reactions that were searched again, with 2.5 times the effort and other random starts, 0 of 263 species and 2 of 32 saddles came out over 4 kJ/mol lower. The largest fall in a barrier was 41 kJ/mol (13%). The reaction enthalpies moved by a mean of 0.1 kJ/mol (0.04%). That leaves out 1 whose repeat hadn't ended.", "products_less_reactants": {"enthalpy_at_298_K_kJ_per_mol": {"ωB97M-V": 49.8, "PBE0-D3(BJ)": 56.0, "r²SCAN-D4": 47.4, "ωB97M(2)": 52.0, "CCSD(T)": 50.0}, "agreement": "The 5 values agree on its sign. They span 9 kJ/mol, or 17% of ωB97M-V's.", "its_parts_kJ_per_mol": {"ωB97M-V electronic energy": 60.7, "spin–orbit shift": 0.0, "PBE0-D3(BJ) zero-point energy": -14.7, "heating to 298 K": 3.7}, "PBE0-D3(BJ)_entropy_at_298_K_J_per_mol_K": 201, "ωB97M-V_Gibbs_energy_at_1_bar_kJ_per_mol": {"298 K": -10, "500 K": -51, "700 K": -90}, "D3(BJ)_dispersion's_part_of_PBE0's_value_kJ_per_mol": 22.1}, "barrier": {"path": "One step, in the reactant's spin, in which a hydrogen moves from the alkyl group's second carbon to the ligand's donor atom, whose bond to that group breaks. No other mechanism was searched, and one may be faster.", "search": "It's the lowest found in 32 tries with the learned potential OrbMol-v2, refined in PBE0-D3(BJ). It was followed downhill to both sides in PBE0-D3(BJ) too.", "check_against_measurements": "This kind of step is unchecked, as the check had no such case. A check on 9 measured activation energies (of β-hydride elimination from alkyls of B, Al and Ga, and of the decay of SiH4, Si2H6 and GeH4) missed its marks, as only 5 gave a saddle in PBE0. With ωB97M-V added for such saddles, 9 of the same cases give one, and ωB97M-V is off by a mean of 10 kJ/mol (6.3%), and most on Si2H6, whose saddle lies under its products. Its changes between like molecules are 83% off, and too few are clear for a verdict.", "from_the_separate_reactants_to_the_saddle_without_tunnelling": {"enthalpy_at_298_K_kJ_per_mol": {"ωB97M-V": 336.9, "PBE0-D3(BJ)": 326.6, "r²SCAN-D4": 307.7, "ωB97M(2)": 340.7, "CCSD(T)": 341.0}, "agreement": "The 5 values agree on its sign. They span 33 kJ/mol, or 10% of ωB97M-V's.", "its_parts_kJ_per_mol": {"ωB97M-V electronic energy": 361.9, "spin–orbit shift": 0.0, "PBE0-D3(BJ) zero-point energy": -26.6, "heating to 298 K": 1.6}, "PBE0-D3(BJ)_entropy_at_298_K_J_per_mol_K": 18, "ωB97M-V_Gibbs_energy_at_1_bar_kJ_per_mol": {"298 K": 332, "500 K": 328, "700 K": 325}, "D3(BJ)_dispersion's_part_of_PBE0's_value_kJ_per_mol": 0.0}, "saddle_in_PBE0-D3(BJ)": {"imaginary_wavenumber_cm⁻¹": 2273, "breaking": [{"bond": "C–H", "length_Å": 1.373, "order": 0.4}, {"bond": "N–C", "length_Å": 2.074, "order": 0.39}], "forming": [{"bond": "N–H", "length_Å": 1.39, "order": 0.31}], "moving_hydrogen's_intrinsic_charge_e": 0.32, "centre's_intrinsic_charge_e": 0.34, "atoms_Å": "B 0.000 0.000 0.000; C 1.336 -0.383 -0.765; H 1.316 -1.455 -1.001; H 2.252 -0.213 -0.195; H 1.424 0.137 -1.721; C -1.174 0.594 -0.882; H -1.214 0.078 -1.846; H -0.952 1.641 -1.124; H -2.169 0.557 -0.440; C -2.618 -0.147 2.278; C -1.591 0.800 2.501; C -1.594 2.179 1.954; N -0.178 -0.238 1.393; C 0.897 -0.813 2.186; C 0.368 -1.728 3.285; C 1.799 0.272 2.761; H -1.496 -0.607 1.635; H -2.858 -0.834 3.081; H -3.425 0.121 1.607; H -0.985 0.673 3.390; H -0.596 2.610 1.899; H -2.072 2.236 0.979; H -2.191 2.783 2.648; H 1.519 -1.439 1.534; H -0.277 -2.502 2.867; H -0.207 -1.184 4.038; H 1.197 -2.216 3.802; H 1.247 0.916 3.452; H 2.200 0.904 1.967; H 2.637 -0.163 3.311"}}, "rates": {"method": "Transition-state theory for this one path, with no tunnelling or recrossing. It's capped where the step or its reverse would outrun the collisions of hard spheres 5 Å across. It's the forward rate alone, in the high-pressure limit, so a small molecule at a reactor's pressure can be far slower, and a surface far faster. The rates aren't checked against measurements, and an error of 10 kJ/mol changes one 8-fold at 300 °C. The methods share their entropies, whose error can be tenfold too, and isn't in the spread.", "200 °C": {"log10_of_the_rate_per_s": {"ωB97M-V": -23.3, "PBE0-D3(BJ)": -22.2, "r²SCAN-D4": -20.1, "ωB97M(2)": -23.7, "CCSD(T)": -23.8}, "spread_across_methods_in_powers_of_ten": 3.7, "in_ωB97M-V": {"set_by": "the saddle", "ΔH_kJ_per_mol": 338, "log10_of_the_prefactor_of_exp(−ΔH/RT)_per_s": 14.0}}, "300 °C": {"log10_of_the_rate_per_s": {"ωB97M-V": -16.7, "PBE0-D3(BJ)": -15.8, "r²SCAN-D4": -14.1, "ωB97M(2)": -17.1, "CCSD(T)": -17.1}, "spread_across_methods_in_powers_of_ten": 3.0, "in_ωB97M-V": {"set_by": "the saddle", "ΔH_kJ_per_mol": 339, "log10_of_the_prefactor_of_exp(−ΔH/RT)_per_s": 14.1}}, "400 °C": {"log10_of_the_rate_per_s": {"ωB97M-V": -12.1, "PBE0-D3(BJ)": -11.3, "r²SCAN-D4": -9.8, "ωB97M(2)": -12.4, "CCSD(T)": -12.4}, "spread_across_methods_in_powers_of_ten": 2.6, "in_ωB97M-V": {"set_by": "the saddle", "ΔH_kJ_per_mol": 339, "log10_of_the_prefactor_of_exp(−ΔH/RT)_per_s": 14.2}}}, "species": [{"species": "BMe2(NiPr2)", "name": "(diisopropylamino)dimethylborane", "formula": "C8H20BN", "spin": "singlet", "starts_relaxed": {"by the learned potential": 32, "by DFT, until clearly higher": 1}, "in_PBE0-D3(BJ)": {"bonds_to_the_centre": [{"ligand": "Me", "count": 2, "distances_Å": {"B–C": 1.591}, "bond_order": 0.99, "relaxed_force_constant_N_per_m": 344, "ligand's_intrinsic_charge_e": -0.16}, {"ligand": "NiPr2", "count": 1, "distances_Å": {"B–N": 1.407}, "bond_order": 1.36, "relaxed_force_constant_N_per_m": 603, "ligand's_intrinsic_charge_e": 0.01}], "angles_degrees": {"C–B–C": [115], "C–B–N": [120, 125]}, "centre's_charge_e": {"intrinsic": 0.3, "Bader": 2.05}, "dipole_moment_D": 1.33, "highest_filled_level_eV": -6.82, "orbital_gap_eV": 6.6, "zero_point_energy_kJ_per_mol": 721.6, "entropy_at_298_K_J_per_mol_K": 464, "strongest_harmonic_infrared_bands_[cm⁻¹,km/mol]": [[1238, 91], [1333, 85], [1361, 137], [1520, 111], [3128, 103]], "atoms_Å": "B 0.000 0.000 0.000; C 1.245 -0.660 -0.738; H 1.369 -1.718 -0.482; H 2.190 -0.169 -0.485; H 1.137 -0.605 -1.823; C -1.116 0.582 -0.959; H -1.459 -0.220 -1.622; H -0.653 1.321 -1.624; H -1.995 1.043 -0.517; C -2.465 -0.122 2.015; C -1.148 0.621 2.195; C -1.281 2.125 1.996; N -0.055 0.038 1.405; C 1.027 -0.528 2.217; C 0.560 -1.701 3.069; C 1.740 0.528 3.052; H -2.849 -0.037 1.000; H -2.337 -1.182 2.237; H -3.220 0.280 2.696; H -0.870 0.483 3.242; H -0.332 2.621 2.204; H -1.576 2.380 0.980; H -2.034 2.530 2.677; H 1.758 -0.920 1.513; H 0.095 -2.468 2.447; H -0.162 -1.397 3.831; H 1.410 -2.150 3.588; H 1.087 0.964 3.812; H 2.108 1.336 2.418; H 2.592 0.084 3.571"}}, {"species": "BMe2(NHiPr)", "name": "(isopropylamino)dimethylborane", "formula": "C5H14BN", "spin": "singlet", "starts_relaxed": {"by the learned potential": 32, "by DFT, until clearly higher": 2}, "in_PBE0-D3(BJ)": {"bonds_to_the_centre": [{"ligand": "Me", "count": 2, "distances_Å": {"B–C": 1.583}, "bond_order": 0.99, "relaxed_force_constant_N_per_m": 356, "ligand's_intrinsic_charge_e": -0.16}, {"ligand": "NHiPr", "count": 1, "distances_Å": {"B–N": 1.399}, "bond_order": 1.37, "relaxed_force_constant_N_per_m": 632, "ligand's_intrinsic_charge_e": -0.02}], "angles_degrees": {"C–B–C": [121], "C–B–N": [119, 121]}, "centre's_charge_e": {"intrinsic": 0.34, "Bader": 2.06}, "dipole_moment_D": 1.33, "highest_filled_level_eV": -7.3, "orbital_gap_eV": 7.06, "zero_point_energy_kJ_per_mol": 497.6, "entropy_at_298_K_J_per_mol_K": 401, "strongest_harmonic_infrared_bands_[cm⁻¹,km/mol]": [[644, 55], [1353, 71], [1380, 84], [1543, 217], [3121, 92]], "atoms_Å": "B 0.000 0.000 0.000; C -0.551 -1.396 0.504; H -1.610 -1.529 0.277; H -0.433 -1.510 1.587; H -0.012 -2.233 0.049; C -0.950 1.024 -0.733; H -1.800 1.281 -0.092; H -0.465 1.955 -1.036; H -1.385 0.566 -1.627; C 3.495 -0.758 -0.156; C 2.391 -0.420 0.835; C 2.940 0.317 2.048; N 1.341 0.348 0.197; H 3.096 -1.309 -1.007; H 3.963 0.156 -0.534; H 4.275 -1.360 0.315; H 1.935 -1.352 1.175; H 3.713 -0.270 2.548; H 3.387 1.269 1.747; H 2.146 0.529 2.765; H 1.656 1.246 -0.139"}}, {"species": "propene", "name": "propene", "formula": "C3H6", "smiles": "C=CC", "spin": "singlet"}], "run_times": ["search over shapes, conformers and spins, with the learned potential OrbMol-v2, 3 runs (9 to 30 atoms): 18 to 165 s each on 4 vCPUs (AMD EPYC).", "PBE0-D3(BJ) relaxations and vibrations, in the DFT code (30 atoms): 115 s on 16 vCPUs (AMD EPYC).", "single points in four functionals, with PBE0's charges and bond orders, in the DFT code, 2 runs (30 atoms): 106 to 116 s each on 16 vCPUs (AMD EPYC).", "PBE0-D3(BJ) relaxations and vibrations, in the DFT code (21 atoms): 124 s on 8 vCPUs (AMD EPYC).", "single points in four functionals, with PBE0's charges and bond orders, in the DFT code (21 atoms): 86 s on 8 vCPUs (AMD EPYC).", "PBE0-D3(BJ) relaxations and vibrations, in the DFT code (9 atoms): 12 s on 4 vCPUs (AMD EPYC).", "single points in four functionals, with PBE0's charges and bond orders, in the DFT code (9 atoms): 27 s on 4 vCPUs (AMD EPYC).", "CCSD(T) in a triple-zeta basis, and MP2 in a quadruple-zeta one, in the DFT code, 2 runs (30 atoms): 32 to 34 s each on one H200.", "CCSD(T) in a triple-zeta basis, and MP2 in a quadruple-zeta one, in the DFT code (21 atoms): 284 s on 16 vCPUs (AMD EPYC).", "CCSD(T) in a triple-zeta basis, and MP2 in a quadruple-zeta one, in the DFT code (9 atoms): 7 s on 8 vCPUs (AMD EPYC).", "search for the saddle point, with the learned potential OrbMol-v2 (30 atoms): 1,175 s on 4 vCPUs (AMD EPYC).", "PBE0-D3(BJ) saddle search and vibrations, in the DFT code (30 atoms): 279 s on 16 vCPUs (AMD EPYC)."]}